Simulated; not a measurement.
{"formula": "LiO2", "space_group": "Pnnm", "property": "infrared spectrum", "method": {"name": "r²SCAN, from the harmonic vibrations at Γ and the Born charges, with those charges from Berry phases, and with the electronic permittivity in HSE06", "program": "dft", "known_error": "In our tests of r²SCAN on 200 measured infrared and Raman lines of 41 crystals, half of the frequencies were within 1.6% and nine in ten within 7%, soft ones worst, but no intensity was compared with a measurement; none of those tests was on a magnet."}, "notes": ["In our tests HSE06's electronic permittivity was 5% below the measured one in MnO, and 7 to 25% below PBEsol+U's in four oxides.", "By symmetry, the optical modes are 2Ag + 2B1g + B2g + B3g, seen in Raman spectra alone; B1u + 3B2u + 3B3u, seen in infrared spectra alone; and 2Au, seen in neither.", "Only a few kinds of bond are examined in naming a mode's motion, so it may also stretch others.", "The magnetic order has less symmetry than the atoms, and the modes are averaged over its domains, so any splitting that it causes is left out.", "The lines are at their harmonic, transverse frequencies. Stability away from Γ wasn't calculated. Intensities are areas, averaged over directions and for a mole of the formula as it's written. A relative one has the largest as 100, and is null where symmetry forbids the line. Brackets give the direction of the field that is absorbed. Only the main shares of the kinetic energy are given.", "The remaining notes are on the crystal's structure and ground state.", "r²SCAN can choose the wrong magnetic order, or give one to a crystal that really has none."], "caution": "The crystal's structure or ground state is in some doubt; see the notes after the results.", "structure": {"cell": {"a": 4.052, "b": 4.835, "c": 2.741}, "sites": [["Li", "2a", 0, 0, 0], ["O", "4g", 0.1218, 0.4087, 0]], "relaxed_in": "r²SCAN", "starting_structure": "a calculated one from the Alexandria database"}, "values": {"infrared_active_lines": 7, "strongest_line_cm-1": 362, "its_intensity_km_per_mol": 256, "total_intensity_km_per_mol": 655, "highest_polar_longitudinal_frequency_cm-1": 577, "lines": [{"frequency_cm-1": 158, "symmetry": "Au", "relative_intensity": null, "raman_active": false, "kinetic_energy": "O 84%, Li 16%", "motion": "shifts O₂ groups"}, {"frequency_cm-1": 224, "symmetry": "B2u (∥ b)", "relative_intensity": 0, "raman_active": false, "kinetic_energy": "O 88%", "motion": "shifts O₂ groups"}, {"frequency_cm-1": 251, "symmetry": "B1u (∥ c)", "relative_intensity": 74, "raman_active": false, "kinetic_energy": "Li 82%, O 18%"}, {"frequency_cm-1": 254, "symmetry": "Au", "relative_intensity": null, "raman_active": false, "kinetic_energy": "Li 84%, O 16%"}, {"frequency_cm-1": 272, "symmetry": "B3u (∥ a)", "relative_intensity": 5, "raman_active": false, "kinetic_energy": "O 92%", "motion": "shifts O₂ groups"}, {"frequency_cm-1": 287, "symmetry": "B2g", "relative_intensity": null, "raman_active": true, "kinetic_energy": "O 100%", "motion": "turns O₂ groups"}, {"frequency_cm-1": 292, "symmetry": "B3g", "relative_intensity": null, "raman_active": true, "kinetic_energy": "O 100%", "motion": "turns O₂ groups"}, {"frequency_cm-1": 355, "symmetry": "B1g", "relative_intensity": null, "raman_active": true, "kinetic_energy": "O 100%", "motion": "turns O₂ groups"}, {"frequency_cm-1": 362, "symmetry": "B3u (∥ a)", "relative_intensity": 100, "raman_active": false, "kinetic_energy": "Li 84%, O 16%"}, {"frequency_cm-1": 370, "symmetry": "Ag", "relative_intensity": null, "raman_active": true, "kinetic_energy": "O 100%", "motion": "turns O₂ groups"}, {"frequency_cm-1": 370, "symmetry": "B2u (∥ b)", "relative_intensity": 2, "raman_active": false, "kinetic_energy": "Li 90%"}, {"frequency_cm-1": 423, "symmetry": "B2u (∥ b)", "relative_intensity": 68, "raman_active": false, "kinetic_energy": "Li 80%, O 20%"}, {"frequency_cm-1": 439, "symmetry": "B3u (∥ a)", "relative_intensity": 7, "raman_active": false, "kinetic_energy": "Li 90%"}, {"frequency_cm-1": 1216, "symmetry": "B1g", "relative_intensity": null, "raman_active": true, "kinetic_energy": "O 100%", "motion": "stretches O–O"}, {"frequency_cm-1": 1247, "symmetry": "Ag", "relative_intensity": null, "raman_active": true, "kinetic_energy": "O 100%", "motion": "stretches O–O"}]}, "ground_state": {"method": "r²SCAN", "program": "dft", "energy_above_hull_meV_per_atom": 40, "magnetic_order": "antiferromagnetic"}, "notes_on_the_results": {"notes": ["The Born charges, as means over directions and each element's atoms, are 1.11 for Li and −0.56 for O.", "The remaining notes are on the crystal's structure and ground state.", "In r²SCAN, a gap as narrow as this crystal's is often half the real one, or less."]}, "run_times": {"this_property": ["r²SCAN finite-difference Γ-point phonons with their ground state (12 atoms, 352 k-points, spin-polarised): 1.8 min on 16 vCPUs (AMD EPYC).", "r²SCAN single point with Berry-phase polarisation, 10 runs (12 atoms, 8×8×8 k-mesh, spin-polarised): 5 to 23 s each on 16 vCPUs (AMD EPYC), summing to 3.2 min.", "HSE06 single point (12 atoms, 72 k-points, spin-polarised): 12 s on 16 vCPUs (AMD EPYC).", "HSE06 DFPT permittivity and Born charges with their ground state (12 atoms, 72 k-points, further k-points of its own for the field's response, spin-polarised): 2.1 min on 16 vCPUs (AMD EPYC).", "Together these used 2.0 vCPU-hours."]}}